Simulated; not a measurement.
{"formula": "Rb8Rh3O8", "space_group": "C2/m", "property": "plasma frequency and Fermi velocity", "method": {"name": "r²SCAN+rVV10", "program": "The DFT code and BoltzTraP2 26.3.1", "known_error": "In our tests on 28 metals, its plasma frequencies missed the measured ones by 13% in the median and were mostly too high, most of all in the magnets Fe and FeSn, at 1.7 and 2.6 times the measured."}, "notes": ["BoltzTraP2 interpolated the bands from 384 irreducible k-points. The sums over the Fermi surface are at 300 K, without spin–orbit coupling. The plasma frequency is Drude's, unscreened. All electrons are taken to have one mean free path λ, which isn't calculated. Correlations that make electrons heavier are left out.", "These are the figures of the magnetic order that is given, and can change much with that order.", "The remaining notes are on the crystal's structure and ground state.", "Without a U, r²SCAN+rVV10 can turn an insulating oxide or halide with moments into a metal.", "r²SCAN+rVV10 can give a metal moments that are too large, or that the real one lacks, and can choose the wrong order."], "caution": "Some of these results are doubtful; see the notes after them.", "values": {"plasma_frequency_eV": 0.53, "rms_fermi_velocity_1e5_m_per_s": 0.62, "resistivity_times_mean_free_path_1e-16_ohm_m2": 116, "lowest_plasma_frequency_eV": 0.02, "highest_plasma_frequency_eV": 0.88, "resistivity_times_mean_free_path_along_best_axis_1e-16_ohm_m2": 42.7, "resistivity_times_mean_free_path_along_worst_axis_1e-16_ohm_m2": null, "spin_polarisation_of_current_percent": -21}, "structure": {"cell": {"a": 19.974, "b": 5.693, "c": 8.001, "beta": 106}, "sites": [["Rb", "4i", 0.1028, 0, 0.4659], ["Rb", "4i", 0.1647, 0, 0.9534], ["Rb", "4i", 0.3046, 0, 0.7213], ["Rb", "4i", 0.4794, 0, 0.2503], ["Rh", "2a", 0, 0, 0], ["Rh", "4i", 0.3114, 0, 0.2987], ["O", "4i", 0.0222, 0, 0.7912], ["O", "4i", 0.2259, 0, 0.3345], ["O", "4i", 0.3236, 0, 0.0828], ["O", "4i", 0.3898, 0, 0.4833]], "relaxed_in": "r²SCAN+rVV10", "starting_structure": "a calculated one from the Alexandria database"}, "ground_state": {"method": "r²SCAN+rVV10", "program": "dft", "energy_above_hull_meV_per_atom": 59, "magnetic_order": "ferromagnetic", "kind_of_order_is_decided_in_this_method": false}, "notes_on_the_results": {"notes": ["The plasma frequency is 0.88 eV along b, 0.24 along c and 0.02 normal to the bc plane, with a root mean square of 0.53.", "The resistivity times λ is 42.7 × 10⁻¹⁶ Ω m² along b, 424 along c and 45000 normal to the bc plane, with a harmonic mean of 116. A product of over 999 isn't given as a value, since it is only rough, and the k-mesh's noise can make it far too low.", "The mean plasma frequency is 0.33 eV for the majority spin and 0.41 eV for the minority spin, which add in squares. In these sums the two spins have 0.21 and 0.43 states per eV and atom, with root-mean-square velocities of 0.67 and 0.59 × 10⁵ m/s. With one relaxation time, the current's spin polarisation is 21%, in favour of the minority spin.", "A plasma frequency under 0.2 eV may be mostly the k-mesh's noise.", "The remaining notes are on the crystal's structure and ground state.", "The magnetic order is undecided, since the lowest states are too close to rank with confidence.", "The ground state leaves out spin–orbit coupling, which is strong on Rh, and can change or remove the moments, and with them the order and any gap."]}, "run_times": {"this_property": ["r²SCAN+rVV10 single point with band energies, 5 runs (19 atoms, 240 k-points, spin-polarised): from 54 s (bands at 384 k-points) to 1.9 min (bands at 320 k-points) on 16 vCPUs, summing to 8.1 min.", "BoltzTraP2, band interpolation and Boltzmann transport, 3 runs (19 atoms, 10 bands): from 2 s (58 irreducible k-points) to 3 s (384 irreducible k-points) on 4 vCPUs (AMD EPYC), summing to 7 s.", "Together these used 2.2 vCPU-hours."]}}